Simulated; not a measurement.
{"series": "Substitutional Ni at the 30° Shockley partial in diamond-cubic elements", "what_changes": "the host", "about": "These values are gathered from the members' own records, and the series may have further members that aren't given here. A pair of members is compared in the methods that have both. The methods disagree on it if two put it in opposite orders, each by more than any stated margin, and it's otherwise too close to tell if one is within that margin. Signs are counted likewise. A percentage is null where the mean size is within the margin. Agreement between methods doesn't show that they're right.", "quantities": [{"quantity": "the binding energy at the best place found, with the Fermi level at mid-gap unless a note says otherwise, in eV (positive for attraction)", "methods_and_checks": ["Plane-wave PAW DFT, on periodic arrays of dislocations 1 to 4 nm apart. r²SCAN relaxed the structures, and the other methods are single points. This kind of calculation missed its small check against measurements. In Si, r²SCAN binds neutral O 44% and neutral B 90% more strongly than measured, and neutral Au 53% more weakly, though measurements average over sites. A weaker check of sites, mostly against images of nitride alloys, passed with 9 of 10: in eight cases in GaN, AlN and diamond (four from one experiment) r²SCAN puts the solute on the observed side of the core, as its size alone would, and in GaN it picks the dislocation that gathers more Al, but not the one that gathers more Mg. Binding energies in other hosts, and the charge levels, are unchecked."], "members": [{"member": "diamond", "note": "Its charge is −1 at the core and −1 in the perfect crystal.", "r²SCAN": 3.2, "HSE06": 3.22, "dielectric-dependent r²SCAN hybrid": 3.19}, {"member": "Si", "note": "Its charge is 0 at the core and −1 in the perfect crystal.", "r²SCAN": 1.05, "HSE06": 1.18, "dielectric-dependent r²SCAN hybrid": 1.04}, {"member": "Ge", "note": "Its charge is −2 at the core and −1 in the perfect crystal. Its record lists doubts.", "r²SCAN": 0.72, "HSE06": 0.92, "dielectric-dependent r²SCAN hybrid": 0.75}], "agreement": {"margin": 0.03, "all methods": {"on_each_member's_sign": {"agree": 3, "disagree": 0}, "on_each_pair's_order": {"agree": 3, "disagree": 0}}, "HSE06 against r²SCAN": {"on_each_member's_sign": {"agree": 3, "disagree": 0}, "on_each_pair's_order": {"agree": 3, "disagree": 0}, "mean_difference": 0.117, "mean_absolute_difference_as_percent_of_the_mean_size": 7.0, "mean_absolute_difference_in_changes_between_members_as_percent_of_their_mean_size": 7.3}, "dielectric-dependent r²SCAN hybrid against r²SCAN": {"on_each_member's_sign": {"agree": 3, "disagree": 0}, "on_each_pair's_order": {"agree": 3, "disagree": 0}, "mean_difference": 0.00333, "mean_absolute_difference_as_percent_of_the_mean_size": 1.0, "mean_absolute_difference_in_changes_between_members_as_percent_of_their_mean_size": 1.6}}}]}